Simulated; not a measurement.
{"formula": "ZrTaO4", "space_group": "I4_1md", "property": "Bader charges", "method": {"name": "r²SCAN, with Bader's analysis of the density", "program": "our DFT code", "known_error": "In our tests on over 100 crystals, our DFT code's and VASP's mean charges of an element differed by 0.01 e in the median, and by about 0.3 e at most, in perchlorates, where our DFT code's match a calculation with all the electrons."}, "notes": ["A Bader charge is not an oxidation state: in a salt it's usually smaller, and in an alloy it also counts how the atoms share the space.", "Our own script averages the atoms' charges, and gives any maximum of the density on a bond between two like atoms of a non-metal or metalloid to those atoms.", "The values leave out spin–orbit coupling.", "The remaining notes are on the crystal's structure and ground state.", "The ground state's two gaps alone don't show whether spin–orbit coupling has inverted the bands.", "r²SCAN can choose the wrong magnetic order, or give one to a crystal that really has none."], "caution": "The crystal's structure or ground state is in some doubt; see the notes after the results.", "structure": {"cell": {"a": 6.875, "c": 6.262}, "sites": [["Zr", "4a", 0, 0, 0], ["Ta", "4a", 0, 0, 0.4962], ["O", "8b", 0, 0.292, 0.5167], ["O", "8b", 0, 0.3025, 0.991]], "relaxed_in": "r²SCAN", "starting_structure": "a calculated one from the Alexandria database"}, "values": {"mean_charges_e": {"Zr": 2.57, "Ta": 2.77, "O": -1.34}, "mean_basin_volumes_Å3": {"Zr": 10.7, "Ta": 9.9, "O": 13.3}}, "ground_state": {"method": "r²SCAN", "program": "our DFT code", "energy_above_hull_meV_per_atom": 114, "magnetic_order": "antiferromagnetic"}, "notes_on_the_results": {"notes": ["The remaining notes are on the crystal's structure and ground state.", "In its magnetic order, a distortion strains the crystal by up to 0.3% and shifts atoms by up to 0.07 Å, which is averaged out in the structure that is given.", "In r²SCAN, a gap as narrow as this crystal's is often half the real one, or less."]}, "run_times": {"this_property": ["Our DFT code, r²SCAN single point with Bader charges (24 atoms, 288 k-points, spin-polarised): 2.0 min on 16 vCPUs (AMD EPYC)."]}}